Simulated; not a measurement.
{"formula": "V3W3Al2", "space_group": "Pmm2", "property": "relaxed structure and formation energy", "method": {"name": "r²SCAN", "program": "dft", "known_error": "On magnetic metals in our tests, it missed measured formation enthalpies by 0.08 eV per atom and volumes by 2% on average. Its competing phases and elements may have used any of our builds. Put on one zero, their energies agreed within 0.13 meV per atom in nine of ten, but about one magnetic run in fifty ended in another state."}, "notes": ["A learned potential took the relaxation's first steps, and DFT finished it. No distortion of lower symmetry was looked for, except any that an order of spins or orbitals brings, so the crystal may be unstable against one.", "In our tests the cohesive energies of 22 transition metals missed by 0.4 eV per atom on average, and a compound carries its elements' errors in proportion.", "The states at the Fermi level are averaged over about 0.1 eV.", "A label such as V1 counts that element's sites, in the structure's order.", "The formation energy is relative to bcc V, bcc W and fcc Al."], "caution": "Some of these results are doubtful; see the notes after them.", "structure": {"cell": {"a": 4.802, "b": 4.995, "c": 4.852}, "sites": [["V", "1a", 0, 0, 0], ["V", "2f", 0.2569, 0.5, 0.2538], ["W", "1a", 0, 0, 0.503], ["W", "2h", 0.5, 0.2504, 0.7468], ["Al", "1b", 0, 0.5, 0.7555], ["Al", "1c", 0.5, 0, 0.2437]], "relaxed_in": "r²SCAN", "before_relaxation": {"source": "a calculated one from the Open Quantum Materials Database", "space_group": "Pmm2", "cell": {"a": 4.805, "b": 5.037, "c": 4.873}, "sites": [["V", "1a", 0, 0, 0], ["V", "2f", 0.2597, 0.5, 0.2537], ["W", "1a", 0, 0, 0.5025], ["W", "2h", 0.5, 0.2501, 0.7458], ["Al", "1b", 0, 0.5, 0.7558], ["Al", "1c", 0.5, 0, 0.2419]]}}, "values": {"formation_energy_eV_per_atom": -0.151, "energy_above_hull_meV_per_atom": 70, "cohesive_energy_eV_per_atom": 5.79, "band_gap_eV": 0.0, "states_at_fermi_level_per_eV_per_atom": 0.83, "unenhanced_sommerfeld_coefficient_mJ_per_K2_per_mol_of_atoms": 1.95, "density_g_per_cm3": 10.82, "volume_Å3_per_atom": 14.55, "magnetic_order": "ferromagnetic", "kind_of_order_is_decided_in_this_method": false, "net_moment_μB_per_formula_unit": 0.69, "formation_energy_with_spin_orbit_eV_per_atom": -0.143, "band_gap_with_spin_orbit_eV": 0.0, "states_at_fermi_level_with_spin_orbit_per_eV_per_atom": 0.85, "dimensions_of_bonding": 3, "is_polar": true, "nearest_neighbours_Å": {"V–V": 2.33, "V–W": 2.41, "W–W": 2.49, "V–Al": 2.68, "W–Al": 2.71}, "neighbours": {"V1": "6 W (1 at 2.41, 1 at 2.44 and 4 at 2.97 Å), 4 Al (2 at 2.68 and 2 at 2.77 Å) and 4 V at 3.05 Å", "V2": "4 V (1 at 2.33, 1 at 2.47 and 2 at 3.05 Å), 4 Al (1 at 2.71, 1 at 2.73 and 2 at 2.76 Å) and 6 W (2 at 2.94, 2 at 2.99 and 2 at 3.04 Å)", "W1": "6 V (1 at 2.41, 1 at 2.44 and 4 at 3.04 Å), 4 Al (2 at 2.71 and 2 at 2.78 Å) and 4 W at 2.95 Å", "W2": "4 W (1 at 2.49, 1 at 2.50 and 2 at 2.95 Å), 4 Al (2 at 2.71, 1 at 2.72 and 1 at 2.74 Å) and 6 V (2 at 2.94, 2 at 2.97 and 2 at 2.99 Å)", "Al1": "6 W (4 at 2.71 and 2 at 2.78 Å) and 6 V (2 at 2.71, 2 at 2.73 and 2 at 2.77 Å) [icosahedron]", "Al2": "6 V (2 at 2.68 and 4 at 2.76 Å) and 6 W (2 at 2.71, 2 at 2.72 and 2 at 2.74 Å) [icosahedron]"}, "lowest_mixture_of_other_formulas": [{"formula": "VAl", "space_group": "P2_1/m", "share_of_atoms": 0.5, "formation_energy_eV_per_atom": -0.351, "structure_is_from": "OQMD"}, {"formula": "VW3", "space_group": "Fm-3m", "share_of_atoms": 0.5, "formation_energy_eV_per_atom": -0.092, "structure_is_from": "the Materials Project"}], "energy_above_that_mixture_meV_per_atom": 70}, "notes_on_the_results": {"notes": ["The values with spin–orbit coupling rest on a further run, with no atom moved and the spins started along c. All the others leave it out. The coupling's change in the states at the Fermi level is only rough, above all near a band's edge, since its tetrahedra aren't corrected for the bands' curvature.", "The hull is built from a list of measured and predicted phases of these elements, in the same method. Most of those were relaxed by a learned potential and then loosely by DFT, which in a few left the potential's cell as it was. Where a further search of such a phase's structure and magnetic order ended lower and lowers the hull, that result counts.", "Another structure of this formula, one from OQMD in space group R32, lies 23 meV per atom below the crystal. That structure has a formation energy of −0.175 eV per atom and 14.5 Å³ per atom, and is listed with 8 atoms in its primitive cell. On its own mesh of k-points, that structure's gap is zero in r²SCAN.", "The magnetic order is undecided, since the lowest states are too close to rank with confidence. DFT often gives a metal weak moments that the real one lacks, so this one's may not be real."]}, "run_times": {"relaxation_and_ground_state": ["The learned potential PET-OMat, first guess at the structure, which DFT may not use (8 atoms): 9 s on 4 vCPUs (AMD EPYC).", "r²SCAN single point, 8 runs (8 atoms): from 10 s (250 k-points, light settings) to 30 s (288 k-points, spin-polarised, light settings) on 4 vCPUs (Intel Xeon), summing to 3.3 min.", "r²SCAN single point, 5 runs (spin-polarised): from 11 s (8 atoms, 700 k-points) to 26 s (16 atoms, 144 k-points, light settings) on 16 vCPUs, summing to 1.8 min.", "r²SCAN relaxation (8 atoms, 320 k-points, spin-polarised, 6 steps): 14 s on 16 vCPUs (AMD EPYC).", "r²SCAN single point with band energies (8 atoms, 700 k-points, bands at 325 k-points, spin-polarised): 45 s on 16 vCPUs (Intel Xeon).", "r²SCAN single point with density of states (8 atoms, 216 k-points, 1,728-point k-mesh for the density of states, spin-polarised): 39 s on 16 vCPUs (Intel Xeon).", "r²SCAN+SOC single point with density of states (8 atoms, 216 k-points, 1,728-point k-mesh for the density of states): 50 s on 16 vCPUs (Intel Xeon).", "Together these used 82 vCPU-minutes."]}}